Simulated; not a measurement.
{"formula": "V2GeC", "space_group": "P6_3/mmc", "property": "the elastic constants, and the bulk, shear and Young's moduli", "method": {"name": "small strains, starting from the crystal as relaxed in AM05", "program": "VASP 6.6.1", "run_in": "AM05", "as_run": ["VASP strained the relaxed crystal, in AM05."], "in_general": "The cell is strained slightly along each independent direction, its atoms are relaxed, and the elastic constants are read from the stresses, in the ground state's own method and magnetic order. The moduli are Hill's means for a dense polycrystal at 0 K. They say how a perfect crystal gives at first, and nothing of when it yields or breaks. Our DFT code, VASP or ABINIT gives the forces and stresses, and our own scripts fit the constants to them. Outside our DFT code they also relax the atoms, and they correct VASP's stress for its cutoff."}, "notes": ["VASP strained the relaxed crystal, in AM05."], "values": {"bulk_modulus_in_GPa": 199, "shear_modulus_in_GPa": 113, "Young's_modulus_in_GPa": 286}, "structure": {"cell": {"a": 2.96, "c": 12.111}, "sites": [["V", "4f", "1/3", "2/3", 0.5881], ["Ge", "2c", "1/3", "2/3", 0.25], ["C", "2a", 0, 0, 0]], "relaxed_in": "AM05", "starting_structure": "a calculated one from the Materials Project"}, "notes_on_the_results": {"notes": ["Elastic constants in GPa (atoms relaxed under strains of about 2%, x along a and y in the plane of a and b): C₁₁ = 319, C₁₂ = 129, C₁₃ = 147, C₃₃ = 309, C₄₄ = 161.", "A polycrystal, by Hill's mean: bulk modulus 199 GPa, shear modulus 113 GPa, Young's modulus 286 GPa, Poisson's ratio 0.26."]}, "run_times": {"this_calculation": ["The learned potential PET-OMat, finite-difference Hessian to precondition DFT's relaxation, 4 runs (8 atoms): 7 to 8 s each on 4 vCPUs (Intel Xeon), summing to 31 s.", "VASP, AM05 relaxation in a fixed cell for the elastic constants, 4 runs (8 atoms, 3,174 k-points, 3 steps): 6.7 to 62 min each on 16 vCPUs (AMD EPYC), summing to 2.0 h.", "Together these used 32 vCPU-hours."]}}